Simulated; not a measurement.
{"formula": "PbZrO3", "space_group": "Pm-3m", "property": "vacancy", "of": {"defect": "O vacancy", "charge": 0}, "method": {"name": "r²SCAN supercell, relaxed in a fixed cell", "program": "dft", "known_error": "In 25 pure metals the vacancy's energy was 0.3 eV from the measured one on average and up to 1.1 eV off, and O's in twelve oxides 0.8 eV and up to 1.9; no alloy or metallic compound was checked, and of magnetic compounds only two oxides, whose O vacancies were 0.3 and 0.9 eV too high."}, "notes": ["Only the neutral defect was calculated, though in a crystal with a gap a charged one may cost less.", "The values leave out spin–orbit coupling.", "The remaining notes are on the crystal's structure and ground state.", "The gap in r²SCAN is typically 20 to 30% too narrow, by our tests.", "With spin–orbit coupling a gap in r²SCAN is usually too narrow, so it needn't be nearer the real one than the gap without."], "caution": "The crystal's structure or ground state is in some doubt; see the notes after the results.", "values": {"formation_energy_with_its_atom_put_in_its_element_eV": null, "element_as": null, "change_of_net_moment_muB": null}, "structure": {"cell": {"a": 4.16}, "sites": [["Pb", "1a", 0, 0, 0], ["Zr", "1b", 0.5, 0.5, 0.5], ["O", "3c", 0, 0.5, 0.5]], "relaxed_in": "r²SCAN", "starting_structure": "a calculated one from the Materials Project"}, "ground_state": {"method": "r²SCAN", "program": "dft", "energy_above_hull_meV_per_atom": 92, "magnetic_order": "none"}, "notes_on_the_results": {"notes": ["Its energy isn't settled. The crystal itself has a lower form, into which the defect lets it relax. With the atom put back, the supercell of 60 atoms relaxes to 42 meV per atom under the crystal, or 2.51 eV in all. There Pb has moved furthest, by 0.42 Å, and to within 0.1 Å the space group is P-1. In a supercell of 60 atoms that repeats every 10.2 Å, the calculation gave 5.18 eV for the vacancy, against O₂ molecules. The vacancy is set against the supercell relaxed without it, which lies 2.51 eV under the undistorted crystal. A lone vacancy's energy in this crystal may be very different, so nothing here counts as a value. A learned potential (PET-OMat) finds the crystal itself ready to distort, as DFT does, so DFT started from the undistorted crystal. Other minima weren't looked for, and one may be lower.", "The remaining notes are on the crystal's structure and ground state.", "Another structure of this formula, a measured one (COD 2003071) in space group Pbam, lies 58 meV per atom below the crystal."]}, "run_times": {"this_property": ["The learned potential PET-OMat, relaxations of a supercell with a vacancy (59 atoms, 1 defect position): 45 s on 16 vCPUs (AMD EPYC).", "r²SCAN relaxation in a fixed cell, 2 runs (8 k-points): 27 s (60 atoms, 7 steps) and 43 s (59 atoms, 13 steps) on 16 vCPUs (AMD EPYC).", "r²SCAN single point, 4 runs: from 22 s (59 atoms, 8 k-points, spin-polarised) to 29 s (60 atoms, 3×3×3 k-mesh) on 16 vCPUs (AMD EPYC), summing to 1.7 min.", "r²SCAN single point, 2 runs (5 atoms): 5 s (96 k-points) and 8 s (324 k-points) on 4 vCPUs (AMD EPYC).", "Together these used 58 vCPU-minutes.", "Its runs, timed or not, include those on the perfect crystal, but not any shared ones behind its element's energy."]}}